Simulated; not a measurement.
{"formula": "HfFe4Au", "space_group": "F-43m", "property": "Bader charges", "method": {"name": "r²SCAN, with Bader's analysis of the density", "program": "our DFT code", "known_error": "In our tests on over 100 crystals, our DFT code's and VASP's mean charges of an element differed by 0.01 e in the median, and by about 0.3 e at most, in perchlorates, where our DFT code's match a calculation with all the electrons."}, "notes": ["A Bader charge is not an oxidation state: in a salt it's usually smaller, and in an alloy it also counts how the atoms share the space.", "Our own script averages the atoms' charges, and gives any maximum of the density on a bond between two like atoms of a non-metal or metalloid to those atoms.", "Electrons between the atoms, as in an electride, count as an atom's unless the density has a maximum there.", "The values leave out spin–orbit coupling.", "The remaining notes are on the crystal's structure and ground state.", "r²SCAN puts the magnetic metals Cr, Fe and Co too low in energy beside many of their compounds, so one that has been made can seem unstable, most of all where that element is among its competing phases.", "r²SCAN can give a metal moments that are too large, or that the real one lacks, and can choose the wrong order."], "structure": {"cell": {"a": 6.943}, "sites": [["Hf", "4a", 0, 0, 0], ["Fe", "16e", 0.626, 0.626, 0.626], ["Au", "4c", 0.25, 0.25, 0.25]], "relaxed_in": "r²SCAN", "starting_structure": "a calculated one from the Alexandria database"}, "values": {"mean_charges_e": {"Hf": 1.62, "Fe": -0.15, "Au": -1.02}, "mean_basin_volumes_Å3": {"Hf": 13.2, "Fe": 12.5, "Au": 20.4}}, "ground_state": {"method": "r²SCAN", "program": "our DFT code", "energy_above_hull_meV_per_atom": 65, "magnetic_order": "ferrimagnetic"}, "run_times": {"this_property": ["Our DFT code, r²SCAN single point with Bader charges (6 atoms, 1,024 k-points, spin-polarised): 92 s on 4 vCPUs (Intel Xeon)."]}}